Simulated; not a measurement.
{"formula": "Mn2Co3Zn", "space_group": "Cmmm", "property": "electric field gradients and quadrupole couplings", "method": {"name": "r²SCAN", "program": "dft", "known_error": "In our tests on 74 crystals, none a known magnet or with a U, 83 quadrupole couplings lay typically 10% from the measured ones, but small ones can be far off, and in four salts with nearly degenerate d orbitals Fe's Mössbauer splittings were mostly 1.6 to 3 times too large."}, "notes": ["The gradients are for atoms at rest. Vzz is the tensor's principal value of largest size. A coupling is the size of eQVzz/h, for the isotope's tabulated quadrupole moment Q (Stone, IAEA, INDC(NDS)-0833, 2021). A site's number counts its element's sites in the structure's order.", "The gradients are those of the magnetic state, whose order, uneven filling of the orbitals or slight distortion can give a site a gradient or an asymmetry that the structure's symmetry forbids. Where it makes a site's atoms differ, the largest is given. An NQR line leaves out the hyperfine field of that order, which would split it.", "The remaining notes are on the crystal's structure and ground state.", "r²SCAN puts the magnetic metals Cr, Fe and Co too low in energy beside many of their compounds, so one that has been made can seem unstable, most of all where that element is among its competing phases.", "r²SCAN can give a metal moments that are too large, or that the real one lacks, and can choose the wrong order.", "r²SCAN's large moments on Mn made several metals' volumes over 5% too large in our tests."], "caution": "Some of these results are doubtful; see the notes after them.", "structure": {"cell": {"a": 4.029, "b": 11.984, "c": 2.954}, "sites": [["Mn", "4i", 0, 0.3308, 0], ["Co", "2c", 0.5, 0, 0.5], ["Co", "4j", 0, 0.1639, 0.5], ["Zn", "2a", 0, 0, 0]], "relaxed_in": "r²SCAN", "starting_structure": "a calculated one from the Alexandria database"}, "values": {"sites": {"Mn": {"Vzz_1e21_V_per_m2": -0.9, "asymmetry": 0.45, "isotope": "55Mn", "quadrupole_coupling_size_MHz": 7.2, "highest_NQR_line_MHz": 2.08}, "Co1": {"Vzz_1e21_V_per_m2": -5.66, "asymmetry": 0.5, "Vzz_axis": "along b", "isotope": "59Co", "quadrupole_coupling_size_MHz": 57.5, "highest_NQR_line_MHz": 12.0}, "Co2": {"Vzz_1e21_V_per_m2": 1.24, "asymmetry": 0.06, "Vzz_axis": "along b", "isotope": "59Co", "quadrupole_coupling_size_MHz": 12.6, "highest_NQR_line_MHz": 2.69}, "Zn": {"Vzz_1e21_V_per_m2": 2.27, "asymmetry": 0.12, "isotope": "67Zn", "quadrupole_coupling_size_MHz": 6.69, "highest_NQR_line_MHz": 2.0}}}, "ground_state": {"method": "r²SCAN", "program": "dft", "energy_above_hull_meV_per_atom": 100, "magnetic_order": "ferromagnetic"}, "notes_on_the_results": {"notes": ["By Löwdin's projections, Co1's d orbitals hold 7.87 electrons, and dxy + dx²−y² − (dxz + dyz)/2 − dz² is −0.13, with z along the axis of Vzz; Co2's d orbitals hold 7.90 electrons, and dxy + dx²−y² − (dxz + dyz)/2 − dz² is 0.00, with z along the axis of Vzz. These counts move charge from anions to cations, so they compare only between sites with like neighbours, and to about 0.03 electron. A positive imbalance makes Vzz more positive, but uneven p orbitals, which aren't counted, often outweigh it.", "At Mn and Zn, a coarser mesh of k-points may change the gradient by up to a quarter, or by 0.04 × 10²¹ V/m² where it is small."]}, "run_times": {"this_property": ["r²SCAN single point with electric field gradients, 2 runs (6 atoms, spin-polarised): 35 s (2,560 k-points) and 86 s (5,400 k-points) on 16 vCPUs (AMD EPYC).", "r²SCAN single point (6 atoms, 1,188 k-points, spin-polarised): 82 s on 4 vCPUs (AMD EPYC).", "Together these used 38 vCPU-minutes."]}}